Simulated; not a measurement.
{"formula": "Cu4Ge", "space_group": "Imma", "property": "optical response and colour of a metal", "method": {"name": "r²SCAN", "program": "dft", "known_error": "In our tests on 21 metals, its reflectance near 633 nm missed the measured one by 4 percentage points in the median, but by 19 to 28 in copper, TiN and AuAl₂, and in an earlier test by 38 in VN."}, "notes": ["The spectrum is that of independent particles, without local fields or spin–orbit coupling. The free electrons' damping isn't calculated, but taken as 0.1 eV. The transitions between bands are smeared by 0.1 eV, and their lifetimes, which would smooth peaks and dips, are left out.", "A reflectance is a flat surface's at normal incidence, and the colour is that of its mirror reflection in daylight. They and ε are means over polarisations. The film is free-standing and has that mean ε, and the sunlight is AM1.5G. The sphere is far smaller than the wavelength, and a value for a range is a mean over photon energy.", "r²SCAN puts the filled d bands of Cu too high, so any transitions from them begin too low, in a true metal by some tenths of an eV.", "The lowest plasmon is taken as the first energy at which ε₁ rises through zero with an ε₂ under 2, or under 5 if that zero is sharp. The strongest peak of energy loss can lie far higher. Over 8 eV ε₁ often grazes zero, so the plasmon can be many eV wide, and another zero could have counted. Its energy hasn't been tested against measurement."], "structure": {"cell": {"a": 3.933, "b": 5.019, "c": 12.464}, "sites": [["Cu", "4a", 0, 0, 0], ["Cu", "4e", 0, 0.25, 0.3923], ["Cu", "8h", 0, 0.005, 0.1952], ["Ge", "4e", 0, 0.25, 0.6089]], "relaxed_in": "r²SCAN", "starting_structure": "a calculated one from the Alexandria database"}, "values": {"unscreened_plasma_energy_of_free_electrons_eV": 6.53, "least_unscreened_plasma_energy_over_polarisations_eV": 6.07, "polarisation_of_plasmon_and_onset": "along a", "lowest_plasmon_eV": 15.76, "interband_onset_eV": null, "reflectance_percent": {"450 nm": 53, "550 nm": 64, "633 nm": 69, "650 nm": 69}, "permittivity_at_633_nm": {"ε1": -13, "ε2": 16}, "interband_ε2": {"0.5 eV": 84, "0.75 eV": 49, "1 eV": 34, "1.25 eV": 26, "1.5 eV": 21, "2 eV": 15, "3 eV": 9.9, "5 eV": 7.9}, "plasmonic_quality_−ε1/ε2_at_633_nm": 0.8, "colour_CIELAB": {"L*": 84, "a*": -1, "b*": 10, "C*": 10}, "sunlight_absorbed_by_an_opaque_piece_percent": 29, "daylight_through_a_10_nm_film_percent": 28, "width_of_hyperbolic_range_eV": 0.0, "absorption_of_a_small_sphere_in_water_um2_per_um3": {"400 to 700 nm": 21, "700 to 1350 nm": 3.6}, "mean_interband_ε2_from_800_to_2500_nm": 38}, "ground_state": {"method": "r²SCAN", "program": "dft", "energy_above_hull_meV_per_atom": 63, "magnetic_order": "none"}, "notes_on_the_results": {"notes": ["The free electrons' plasma energy is 6.53 eV (7.1 along a, 6.4 along b and 6.1 along c). The plasmon is given for light polarised along a, where the crystal conducts best. With the transitions between bands, the lowest plasmon lies at 15.76 eV, where that polarisation's ε₁ rises through zero and ε₂, with the free electrons' part, is 0.87.", "For light polarised along a, the ε₂ of the transitions between bands is already over 1 at 0.3 eV, the lowest energy that is looked at, so no onset is given. A clear window, in which it stays under 1 just above the plasmon, is looked for only where the plasmon lies under 5 eV.", "At 633 nm, depending on the polarisation, it reflects 67% along a, 71% along b and 69% along c, a contrast of 4 points.", "The absorption of a small sphere of it in water has no strong, clear peak between 0.5 and 5 eV, but rises to 62 μm² per μm³ by 5 eV. The sphere's plasmon needs ε₁ near −3.5 and a small ε₂.", "The remaining notes are on the crystal's structure and ground state.", "Another structure of this formula, one from Alexandria in space group C2/m, lies 22 meV per atom below the crystal."]}, "run_times": {"this_property": ["r²SCAN single point with independent-particle optics (10 atoms, 480 k-points, 240-point k-mesh for the optics, 132 bands, k·p interpolation between the k-points): 1.9 min on 4 vCPUs (AMD EPYC)."]}}